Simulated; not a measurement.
{"formula": "Hf4AuC2As", "space_group": "P-6m2", "property": "Mössbauer parameters", "of": {"nucleus": "197Au"}, "method": {"name": "r²SCAN", "program": "dft", "known_error": "Those of linear gold(I) were 11 to 38% too small, and those of square-planar gold(III) up to 1.9 mm/s off, most of all where the measured one is near zero."}, "notes": ["Spin–orbit coupling is left out, which can move the gradients at and beside Hf and Au. In our tests it moved some heavy elements' by next to nothing, and Bi's in Bi₂Se₃ by over half.", "The line was fitted to shifts from −1.47 to +2.45 mm/s, so one outside that range may be further off."], "structure": {"cell": {"a": 3.366, "c": 13.131}, "sites": [["Hf", "2g", 0, 0, 0.356], ["Hf", "2h", "1/3", "2/3", 0.1648], ["Au", "1a", 0, 0, 0], ["C", "2i", "2/3", "1/3", 0.2621], ["As", "1d", "1/3", "2/3", 0.5]], "relaxed_in": "r²SCAN", "starting_structure": "a calculated one from the Open Quantum Materials Database"}, "values": {"sites": {"Au": {"isomer_shift_mm_per_s": null, "quadrupole_splitting_mm_per_s": -4.18, "Vzz_1e21_V_per_m2": -39.5, "asymmetry": 0, "Vzz_axis": "along c"}}}, "ground_state": {"method": "r²SCAN", "program": "dft", "energy_above_hull_meV_per_atom": 57, "magnetic_order": "none"}, "notes_on_the_results": {"notes": ["The parameters are for atoms at rest. Velocities are for the γ ray of 77.3 keV. The splitting has the sign of eQVzz, for the ground level's tabulated quadrupole moment Q of +547 mb (Stone, IAEA, INDC(NDS)-0833, 2021).", "At Au the isomer shift comes out as +6.41 mm/s.", "By Löwdin's projections in the DFT code, Au's d orbitals hold 9.55 electrons, and dxy + dx²−y² − (dxz + dyz)/2 − dz² is +0.07, with z along the axis of Vzz. These counts move charge from anions to cations, so they compare only between sites with like neighbours, and to about 0.03 electron. A positive imbalance makes Vzz more positive, but uneven p orbitals, which aren't counted, often outweigh it.", "The isomer shift is against a source in Pt, from the density at the nucleus by a straight line that is fitted to the measured shifts of 12 sites. It misses those by nearly a fifth of their range, so the shift isn't given as a value."]}, "run_times": {"this_property": ["r²SCAN single point with electric field gradients (8 atoms, 4,032 k-points): 1.7 min on 4 vCPUs (Intel Xeon).", "r²SCAN single point with electric field gradients on a coarser k-mesh as a check (8 atoms, 1,805 k-points): 65 s on 4 vCPUs (Intel Xeon).", "r²SCAN single point (8 atoms, 900 k-points): 59 s on 4 vCPUs (AMD EPYC).", "Together these used 15 vCPU-minutes."]}}